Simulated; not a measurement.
{"formula": "CdC6O4Cl2·3H2O", "space_group": "C2/c", "property": "relaxed structure and formation energy", "method": {"name": "r²SCAN+rVV10", "program": "dft", "known_error": "On molecular and organic crystals with hydrogen in our tests, none with a Hubbard U, it put 14 formation energies 0.1 eV per atom below their measured enthalpies, and made volumes 5% too small, on average. Its competing phases and elements may have used any of our builds. Put on one zero, their energies agreed within 0.13 meV per atom in nine of ten, but about one magnetic run in fifty ended in another state."}, "notes": ["A learned potential took the relaxation's first steps, and DFT finished it. No distortion of lower symmetry was looked for, except any that an order of spins or orbitals brings, so the crystal may be unstable against one.", "The hull is built from a list of measured and predicted phases of these elements, in the same method. Most of those were relaxed by a learned potential and then loosely by DFT, which in a few left the potential's cell as it was.", "The formation energy leaves out zero-point energy, which matters with so much hydrogen.", "A label such as H1 counts that element's sites, in the structure's order.", "The formation energy is relative to hcp Cd, H₂ molecules, graphite, O₂ molecules and Cl₂ molecules.", "Our list of phases has no other structure of this formula, so none was compared.", "The gap of an oxide of Zn, Cd, In or tetravalent Sn in r²SCAN+rVV10 is often half the real one."], "structure": {"cell": {"a": 4.727, "b": 14.462, "c": 14.026, "beta": 91.37}, "sites": [["Cd", "4e", 0, 0.1089, 0.25], ["H", "8f", 0.1015, 0.4981, 0.8552], ["H", "8f", 0.1243, 0.2004, 0.7896], ["H", "8f", 0.184, 0.0706, 0.6929], ["C", "8f", 0.0369, 0.3197, 0.4813], ["C", "8f", 0.0624, 0.2462, 0.4178], ["C", "8f", 0.2006, 0.325, 0.5655], ["O", "4e", 0, 0.8385, 0.25], ["O", "8f", 0.0995, 0.2331, 0.1533], ["O", "8f", 0.1644, 0.3837, 0.6298], ["O", "8f", 0.2155, -0.0065, 0.173], ["Cl", "8f", 0.2239, 0.4014, 0.0405]], "relaxed_in": "r²SCAN+rVV10", "before_relaxation": {"source": "a calculated one from the Materials Cloud three-dimensional crystals database, as copied in the data set Massive Atomic Diversity", "space_group": "C2/c", "cell": {"a": 4.748, "b": 14.285, "c": 14.535, "beta": 94.31}, "sites": [["Cd", "4e", 0, 0.1159, 0.25], ["H", "8f", 0.1085, 0.4867, 0.8519], ["H", "8f", 0.1295, 0.1892, 0.79], ["H", "8f", 0.1776, 0.0625, 0.6948], ["C", "8f", 0.034, 0.3202, 0.4819], ["C", "8f", 0.062, 0.2491, 0.4173], ["C", "8f", 0.2008, 0.3229, 0.5657], ["O", "4e", 0, 0.851, 0.25], ["O", "8f", 0.0991, 0.24, 0.1557], ["O", "8f", 0.1639, 0.3807, 0.6293], ["O", "8f", 0.2064, 0.0025, 0.172], ["Cl", "8f", 0.2264, 0.4026, 0.0397]]}}, "values": {"formation_energy_eV_per_atom": -0.791, "energy_above_hull_meV_per_atom": 218, "cohesive_energy_eV_per_atom": 4.62, "band_gap_eV": 1.37, "gap_is_direct": false, "least_direct_gap_eV": 1.49, "density_g_per_cm3": 2.59, "volume_Å3_per_atom": 10.89, "magnetic_order": "none", "dimensions_of_bonding": 1, "is_polar": false, "nearest_neighbours_Å": {"H–O": 0.97, "C–O": 1.25, "C–C": 1.39, "C–Cl": 1.73, "Cd–O": 2.25}, "neighbours": {"Cd": "6 O (2 at 2.25, 2 at 2.29 and 2 at 2.31 Å) [CdO₆ octahedron, angles 71 to 104°]", "H1": "1 O at 0.97 Å, facing 1 O at 2.09 Å (O–H···O 133°)", "H2 and H3": "1 O at 0.98 Å, facing 1 O at 1.78 to 1.79 Å (O–H···O 155 to 170°)", "C1": "2 C at 1.39 and 1.40 Å (122° apart) and 1 Cl at 1.73 Å", "C2 and C3": "1 O at 1.25 to 1.26 Å and 2 C at 1.39 to 1.54 Å", "O1": "2 H at 0.98 Å (110° apart)", "O2 and O3": "1 C at 1.25 to 1.26 Å and 1 Cd at 2.29 to 2.31 Å (C–O–Cd 117°)", "O4": "2 H at 0.97 and 0.98 Å (112° apart) and 1 Cd at 2.25 Å", "Cl": "1 C at 1.73 Å"}, "lowest_mixture_of_other_formulas": [{"formula": "H2O", "space_group": "R-3", "share_of_atoms": 0.409, "formation_energy_eV_per_atom": -1.067, "structure_is_from": "the Materials Project"}, {"formula": "CO2", "space_group": "Pa-3", "share_of_atoms": 0.273, "formation_energy_eV_per_atom": -1.384, "structure_is_from": "the Materials Project"}, {"formula": "C", "share_of_atoms": 0.182}, {"formula": "CdCl2", "space_group": "R-3m", "share_of_atoms": 0.136, "formation_energy_eV_per_atom": -1.429, "structure_is_from": "the Materials Project"}], "energy_above_that_mixture_meV_per_atom": 218}, "measured": ["Measured at an unlisted temperature: a = 4.865 Å, b = 14.575 Å, c = 14.252 Å and β = 92.95° (Abrahams et al., Journal of the Chemical Society, Dalton Transactions, 2000; COD 7009360). The relaxed volume is 5.0% smaller. In the measured cell, the relaxed fractional coordinates put every atom but H within 0.18 Å of its measured place, and every H within 0.31 Å. A measured place of H is often rough, above all where it was found with X-rays, which hardly see H and put it too near the atom that it is bonded to.", "Measured: volume 11.47 Å³/atom (293 K, diffraction)."], "notes_on_the_results": {"notes": ["The strongest bonds, judged by their lengths, form chains and separate H₂O groups, and the shortest contact between those is H–O at 1.78 Å. Between atoms other than H it is O–O at 2.70 Å.", "No moments survive from a start with parallel spins.", "The band gap is indirect, from the zone-boundary point k = (0.5, 0.5, −0.5) to the zone-boundary point k = (0, 1, 0). The least direct gap lies at a point near k = (0.33, 1, −0.17). Here k is in the reciprocal axes of the conventional cell."]}, "run_times": {"relaxation_and_ground_state": ["The learned potential PET-MAD, first guess at the structure, which DFT may not use (44 atoms): 20 s on 4 vCPUs (AMD EPYC).", "r²SCAN+rVV10 single point (44 atoms, 24 k-points, spin-polarised): 14 s on 16 vCPUs (AMD EPYC).", "r²SCAN+rVV10 relaxation, 2 runs (44 atoms): 17 s (80 k-points, 2 steps) and 33 s (24 k-points, 12 steps) on 16 vCPUs.", "r²SCAN+rVV10 single point with band energies, 3 runs (44 atoms, 24 k-points): from 10 s (bands at 8 k-points) to 18 s (bands at 48 k-points) on 16 vCPUs (AMD EPYC), summing to 45 s.", "Together these used 30 vCPU-minutes."]}}